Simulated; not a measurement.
{"fragment": "SiH2N(C(CH3)(NCH3))(CH3)", "formula": "SiC4H11N2", "face": "δ-Ni₂Si(100)", "about": "Part of a network of reactions for the thermal atomic layer deposition of Ni2Si on itself. The slab was cut from the crystal at rev-vdW-DF2's lattice (a = 5.016, b = 3.715, c = 7.040 Å), and is 6.9 Å thick, with its lowest 44% of atoms held and Ni outermost. In rev-vdW-DF2 it had the lowest surface energy, by only 1 to 3%, of 57 endings of 9 low-index faces that aren't polar, each in its smallest cell, at chemical potentials midway between those of the film's equilibria with its two neighbouring solids. In rev-vdW-DF2's tests of this slab with Cl, CO and an adatom, a finer k-mesh than the energies' moved an energy of adsorption by up to 0.007 eV (0.5%), a wider cell (where the site was the same) by 0.009 eV (0.7%), and more held layers by 0.07 eV (5.0%), where the percentages are of those energies' mean size. The film is taken to be this form of the crystal, though it may grow in another, or be amorphous.", "method": "Plane-wave PAW DFT. rev-vdW-DF2 made the structures and vibrations, from starts that learned potentials proposed, and r²SCAN+rVV10, optB88-vdW and RPBE are single points on those structures. optB88-vdW is close kin to rev-vdW-DF2, so their agreement shows little, and RPBE has no dispersion, so it binds large fragments too weakly. A star marks what is adsorbed. Each fragment is alone in its cell on a clean face, where a film that grows is crowded and rough. Energies are electronic, with no zero-point energy unless they say so. The slab is Ni48Si24, with its lowest 32 atoms held, in a cell of 1.05 nm² by 25 Å, with a dipole correction. Its k-mesh is 2×2 shifted for structures and 3×3 for energies, which are extrapolated from a Gaussian smearing of 0.2 eV. Each energy had a search for lower electronic states. rev-vdW-DF2's also tested for a magnet, and the other methods have spin only where it found one. Free molecules and solids were relaxed in rev-vdW-DF2 too, in cells and meshes of their own, and each method has one cutoff for them and the slab. Atoms count as bonded within 1.22 times the sum of their covalent radii plus 0.1 Å, and hollows of different stacking aren't told apart. Wavenumbers are with the slab held still, so by the reduced mass the stretch of a bond to one of its atoms is too low, by up to about half where that atom is much the lighter.", "search": "The learned potential PET-MAD relaxed 112 starts, which were made by docking it at random sites. It then tried 96 changes to the lowest. Another learned potential relaxed 144 more starts. DFT relaxed 5 of the proposed structures.", "known_errors": ["Against 9 binding energies of H, O and small molecules on Ru, Rh and Ir, derived from measurements, the mean absolute error was 0.33 eV (29% of the mean size) in rev-vdW-DF2, 0.49 (43%) in r²SCAN+rVV10, 0.33 (29%) in optB88-vdW and 0.29 (25%) in RPBE. In rev-vdW-DF2, all of them were too strong. RPBE's error is mostly that of NH₃ and two alkanes, which it binds too weakly or not at all. In rev-vdW-DF2, 7 differences between them of over 0.2 eV (0.61 on average) were 25% off, and 100% had the right sign. So rev-vdW-DF2 missed our pass mark (0.2 eV and 25%, with differences under 50% off and 85% right in sign). Trends between faces are barely tested. No measured case had a halogen, a precursor or a large ligand, or was on Mo or a compound.", "A random 75 early fragments were searched again, about three times as hard and from another seed. In rev-vdW-DF2 that found a state over 0.1 eV lower (3% of a mean formation energy) in 6 of them, by at most 0.8 eV. The larger ones among them had had about 50 to 65 starts on PET-MAD, where later ones have 112."], "first_starts_that_became_something_else_on_PET-MAD": {"SiHN(C(CH3)(NCH3))(CH3)* + H*": 5, "cyclo[C(CH3)(NCH3)N(CH3)SiH2]*": 1, "[CH3][N]1[SiH2]2[N]([CH3])[C]12[CH3]*": 1}, "formation_energy_eV": {"reaction": "4 CH4(g) + 2 NH3(g) + SiH4(g) → SiH2N(C(CH3)(NCH3))(CH3)* + 7.5 H2(g)", "rev-vdW-DF2": 1.37, "r²SCAN+rVV10": 1.53, "optB88-vdW": 1.48, "RPBE": 4.04, "range": "2.67 eV, 127% of their mean size (0.16 eV without RPBE)", "signs": "agree"}, "in_rev-vdW-DF2": {"bonded": "N to 1 Si; Si to 3 Ni and 2 Si; H to 1 Ni (×2)", "bonds_to_the_slab_Å": {"N5–Si(s)": [1.96], "Si16–Ni(s)": [2.2, 2.23, 2.29], "Si16–Si(s)": [2.86, 2.87], "H17–Ni(s)": [1.66], "H18–Ni(s)": [1.65]}, "own_bonds_Å": {"C1–N5": 1.47, "N5–C6": 1.34, "C6–C7": 1.5, "C6–N11": 1.35, "N11–C12": 1.47, "N11–Si16": 1.81, "Si16–H17": 1.65, "Si16–H18": 1.65}, "bader_charge_e": -0.05, "bader_charges_e": {"C1": 0.31, "N5": -1.33, "C6": 1.02, "C7": 0.01, "N11": -1.43, "C12": 0.31, "Si16": 1.84}, "work_function_eV": {"clean": 4.95, "with_it": 3.55}, "d_band_centre_of_the_bonded_atoms_when_clean_eV": -1.52, "largest_move_of_a_slab_atom_Å": 0.34, "poses_and_their_eV_above_it_on_the_structures_mesh": [["N to 1 Si; Si to 3 Ni and 2 Si; H to 1 Ni (×2)", 0.0], ["N to 1 Ni; Si to 3 Ni and 1 Si; H to 1 Ni (×2)", 0.11], ["N to 1 Ni; Si to 2 Ni and 1 Si; H to 1 Ni", 0.18], ["N to 1 Ni (×2); Si to 3 Ni; H to 1 Ni", 0.24]], "structure_Å": "C1 0.00 0.00 1.96; H2 -0.92 -0.58 1.77; H3 -0.12 0.98 1.47; H4 0.12 0.18 3.04; N5 1.20 -0.64 1.42; C6 1.85 -1.50 2.20; C7 1.12 -2.29 3.25; H8 1.30 -3.36 3.07; H9 1.49 -2.06 4.27; H10 0.04 -2.12 3.21; N11 3.17 -1.70 2.03; C12 3.83 -2.81 2.73; H13 3.40 -3.78 2.42; H14 3.76 -2.70 3.82; H15 4.89 -2.82 2.45; Si16 4.14 -0.58 1.00; H17 3.81 0.91 1.63; H18 5.66 -0.83 1.60; Si(s) 1.69 -0.27 -0.45; Ni(s) 3.86 -0.76 -1.27; Si(s) 5.55 0.94 -0.96; Ni(s) 3.40 1.31 0.08; Ni(s) 6.00 -1.28 0.05"}, "run_times": ["a search for a fragment's poses with the learned potential PET-MAD (90 atoms): 1,410 s on 16 vCPUs (Intel Xeon).", "relaxations with a learned potential, and not DFT (90 atoms): 28 s on one shared H100.", "rev-vdW-DF2 relaxation of a slab, 6 runs (72 to 90 atoms): 23 to 292 s each on 16 vCPUs (AMD EPYC).", "rev-vdW-DF2 single point on a slab, with a search for lower electronic states, 3 runs (72 to 90 atoms): 17 to 1,059 s each on 16 vCPUs (AMD EPYC, Intel Xeon).", "r²SCAN+rVV10 single point on a slab, with a search for lower electronic states, 2 runs (72 to 90 atoms): 100 to 347 s each on 16 vCPUs (AMD EPYC, Intel Xeon).", "optB88-vdW single point on a slab, with a search for lower electronic states, 2 runs (72 to 90 atoms): 37 to 47 s each on 16 vCPUs (AMD EPYC).", "RPBE single point on a slab, with a search for lower electronic states, 2 runs (72 to 90 atoms): 30 to 45 s each on 16 vCPUs (AMD EPYC).", "rev-vdW-DF2 force constants of an adsorbate by finite differences in the DFT code, 3 runs (90 atoms): 476 to 2,065 s each on 16 vCPUs (AMD EPYC, Intel Xeon)."]}